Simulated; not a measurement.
{"formula": "NaLiHfBr6", "space_group": "P-31c", "property": "Bader charges", "method": {"name": "r²SCAN+rVV10, with Bader's analysis of the density", "program": "our DFT code", "known_error": "In our tests on over 100 crystals, our DFT code's and VASP's mean charges of an element differed by 0.01 e in the median, and by about 0.3 e at most, in perchlorates, where our DFT code's match a calculation with all the electrons."}, "notes": ["A Bader charge is not an oxidation state: in a salt it's usually smaller, and in an alloy it also counts how the atoms share the space.", "Our own script averages the atoms' charges, and gives any maximum of the density on a bond between two like atoms of a non-metal or metalloid to those atoms.", "The values leave out spin–orbit coupling.", "The remaining notes are on the crystal's structure and ground state.", "The gap of a halide in r²SCAN+rVV10 is typically 25 to 35% too narrow, by our tests.", "With spin–orbit coupling a gap in r²SCAN+rVV10 is usually too narrow, so it needn't be nearer the real one than the gap without."], "values": {"mean_charges_e": {"Na": 0.88, "Li": 0.91, "Hf": 2.34, "Br": -0.69}, "mean_basin_volumes_Å3": {"Na": 9.7, "Li": 3.8, "Hf": 12.5, "Br": 37.7}}, "structure": {"cell": {"a": 6.779, "c": 12.695}, "sites": [["Na", "2b", 0, 0, 0], ["Li", "2c", "1/3", "2/3", 0.25], ["Hf", "2d", "2/3", "1/3", 0.25], ["Br", "12i", 0.0102, 0.3609, 0.6315]], "relaxed_in": "r²SCAN+rVV10", "starting_structure": "a calculated one from the Alexandria database"}, "ground_state": {"method": "r²SCAN+rVV10", "program": "our DFT code", "energy_above_hull_meV_per_atom": 8, "magnetic_order": "none"}, "run_times": {"this_property": ["Our DFT code, r²SCAN+rVV10 single point with Bader charges (18 atoms, 75 k-points): 42 s on 4 vCPUs (Intel Xeon)."]}}